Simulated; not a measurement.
{"material": "amorphous Sc₀.₆Sn₀.₄O₁.₇ on GaN", "family": "amorphous insulators on GaN and silicon carbide", "design": {"channel": "GaN", "host": "Sc", "guest": "Sn", "share": 0.4, "nitrogen": 0}, "what": "one cell of amorphous Sc₀.₆Sn₀.₄O₁.₇", "formula": "Sc24Sn16O68", "method": "Quenched from the melt with the learned potential PET-MAD, which also gave the vibrations, and relaxed with its cell in r²SCAN (our DFT code). The gap with vibrations is from one snapshot, so its difference from the gap at rest is noisy. A gap is at Γ. It passes over one filled level for every 20 anions, and up to as many empty ones that are spread over fewer than ten atoms. The optical permittivity is from r²SCAN in VASP.", "check_against_measurements": {"summary": "Barriers for holes were compared with 18 photoemission values from three groups, mostly of simple oxides on GaN. A change of insulator within one group's values was 0.63 eV off, against 1.03 eV for predicting no change, but among the metal oxides alone it was hardly better than predicting no change. Barriers for electrons failed the same check (1.6 eV off, no better than no change), and oxynitrides, the interface's own dipole and the other properties are unchecked.", "properties": {"barrier for holes": {"bar": "missed, with an error in a change of 0.63 eV, where 0.5 was allowed and predicting no change gives 1.03", "least_change_taken_as_resolved": "0.65 eV"}}, "failed": {"barrier for electrons": "an error in a change of 1.63 eV, against a bar of 0.50 and 1.60 for predicting no change"}}, "known_limit": "Against 12 measured cases on GaN and SiC, ten of this method's conduction edges were within about 0.8 eV, as often high as low. MgO's was about 3 eV too low, and that of an oxide of Al and Ti 1.5 eV too high. So a change in the barrier for electrons between insulators was no better than predicting none.", "caveats": ["By our own rule, a cell is partly crystallised if its cations' strongest Bragg peak is over half a perfect crystal's. Glassy ones have 0.15 to 0.4 of it, and some lie between.", "The hybrid's gaps of these glasses can miss those of real films by about 2 eV either way. Silica's is 9.9 eV against a measured 8.9 (Afanas'ev and Stesmans, 2000), and MgO's barriers on GaN are 2.3 eV for holes and 0.1 for electrons, against a measured 1.2 and 2.8 (Supardan and colleagues, 2019)."], "quench_ps": 14.1, "partly_crystallised": false, "density_g_cm3": 4.404, "optical_permittivity_zz": 3.781, "gap_ev": {"r2scan": 2.951, "hse06": 3.986, "dielectric_dependent_pbe0": 4.868, "dielectric_dependent_pbe0_with_vibrations": 4.617}, "cations": {"Sc": {"anions_around": 5.958, "median_bond_angstrom": 2.113}, "Sn": {"anions_around": 5.375, "median_bond_angstrom": 2.036}}, "largest_force_left_ev_angstrom": 0.04, "structure_from_learned_potential": {"lattice_angstrom": [[11.524, 0.0, 0.0], [0.0, 11.524, 0.0], [0.0, 0.0, 11.524]], "sites_fractional": [["Sc", 0.6381, 0.1969, 0.1851], ["O", 0.5299, 0.106, 0.6569], ["O", 0.3638, 0.8758, 0.5302], ["Sc", 0.0345, 0.6809, 0.7709], ["Sn", 0.0635, 0.8017, 0.4527], ["O", 0.1902, 0.1741, 0.5975], ["O", 0.9393, 0.6751, 0.4254], ["Sn", 0.7033, 0.3149, 0.4285], ["O", 0.7235, 0.1499, 0.786], ["O", 0.9606, 0.8256, 0.1039], ["O", 0.582, 0.067, 0.0689], ["O", 0.8521, 0.4619, 0.0468], ["O", 0.9989, 0.3569, 0.1638], ["O", 0.8681, 0.109, 0.267], ["Sn", 0.8748, 0.2, 0.7048], ["Sc", 0.3086, 0.6284, 0.8795], ["Sn", 0.9261, 0.7219, 0.2461], ["O", 0.9419, 0.8753, 0.3331], ["Sc", 0.3456, 0.1262, 0.6961], ["Sc", 0.8115, 0.7948, 0.9968], ["O", 0.5945, 0.5698, 0.2753], ["Sc", 0.2847, 0.3742, 0.755], ["Sc", 0.9293, 0.0047, 0.147], ["Sn", 0.5665, 0.7546, 0.8952], ["O", 0.7536, 0.2113, 0.0451], ["O", 0.2747, 0.3968, 0.5691], ["O", 0.8608, 0.3391, 0.8377], ["Sn", 0.008, 0.4259, 0.7833], ["O", 0.6353, 0.4844, 0.0212], ["O", 0.809, 0.4538, 0.4234], ["O", 0.328, 0.6405, 0.6906], ["O", 0.1912, 0.2792, 0.3215], ["Sc", 0.3144, 0.3239, 0.2071], ["Sc", 0.238, 0.5644, 0.5582], ["O", 0.7032, 0.3438, 0.2563], ["Sn", 0.5186, 0.0331, 0.435], ["O", 0.9899, 0.3316, 0.636], ["O", 0.3019, 0.5018, 0.1836], ["O", 0.0102, 0.1359, 0.7989], ["Sn", 0.5822, 0.9486, 0.6934], ["Sc", 0.2155, 0.0067, 0.1333], ["O", 0.5224, 0.2621, 0.9082], ["Sc", 0.7019, 0.0682, 0.9468], ["Sc", 0.2179, 0.6704, 0.1783], ["Sn", 0.6059, 0.2677, 0.7026], ["Sn", 0.4311, 0.1505, 0.0118], ["O", 0.6233, 0.8088, 0.0516], ["Sc", 0.1265, 0.3034, 0.4987], ["O", 0.489, 0.605, 0.8624], ["O", 0.572, 0.3532, 0.5322], ["Sn", 0.4316, 0.5471, 0.2958], ["Sc", 0.4782, 0.8529, 0.1348], ["Sc", 0.0968, 0.8134, 0.9843], ["O", 0.7535, 0.2581, 0.5905], ["Sc", 0.4101, 0.3083, 0.499], ["O", 0.4118, 0.0622, 0.8585], ["O", 0.2028, 0.7745, 0.8315], ["O", 0.8167, 0.9683, 0.0188], ["O", 0.4671, 0.9239, 0.309], ["O", 0.9631, 0.5607, 0.8898], ["O", 0.191, 0.7575, 0.3497], ["O", 0.4705, 0.2517, 0.1524], ["O", 0.9918, 0.2171, 0.4218], ["O", 0.9976, 0.1505, 0.06], ["O", 0.0483, 0.6092, 0.201], ["O", 0.6418, 0.4211, 0.7851], ["O", 0.3931, 0.1371, 0.483], ["O", 0.1567, 0.5113, 0.7487], ["O", 0.2445, 0.2219, 0.8133], ["O", 0.1278, 0.7307, 0.6025], ["Sn", 0.5159, 0.4359, 0.9092], ["O", 0.0798, 0.9611, 0.5041], ["O", 0.0953, 0.4845, 0.4772], ["Sn", 0.9006, 0.2938, 0.0201], ["Sn", 0.2916, 0.809, 0.6696], ["O", 0.1592, 0.9877, 0.9654], ["O", 0.1994, 0.8351, 0.127], ["O", 0.9144, 0.0699, 0.5963], ["O", 0.1672, 0.6316, 0.0066], ["O", 0.7287, 0.6775, 0.8838], ["O", 0.6293, 0.1525, 0.3654], ["O", 0.4549, 0.843, 0.7584], ["O", 0.926, 0.5662, 0.6752], ["O", 0.3635, 0.6188, 0.4405], ["O", 0.2591, 0.1885, 0.0714], ["O", 0.3954, 0.7157, 0.2225], ["Sc", 0.7696, 0.5099, 0.8928], ["Sc", 0.36, 0.7907, 0.3839], ["O", 0.6606, 0.9068, 0.8382], ["O", 0.0898, 0.0499, 0.2456], ["O", 0.0645, 0.3514, 0.9405], ["O", 0.6201, 0.9262, 0.5282], ["Sc", 0.1287, 0.1706, 0.93], ["O", 0.3762, 0.9841, 0.0717], ["Sc", 0.0916, 0.0516, 0.6573], ["Sc", 0.3214, 0.9232, 0.9008], ["Sn", 0.934, 0.5191, 0.5112], ["Sc", 0.0341, 0.5094, 0.0537], ["O", 0.4161, 0.379, 0.3425], ["O", 0.3424, 0.449, 0.9006], ["O", 0.961, 0.7923, 0.8725], ["O", 0.7954, 0.6697, 0.1544], ["Sc", 0.7132, 0.5073, 0.1753], ["O", 0.2429, 0.9721, 0.7225], ["O", 0.4283, 0.2953, 0.6907], ["Sn", 0.0383, 0.2175, 0.2533], ["Sc", 0.9394, 0.0483, 0.425], ["O", 0.4015, 0.7788, 0.9722]]}, "structure_after_r2scan": {"lattice_angstrom": [[11.553, -0.472, 0.212], [-0.472, 11.677, 0.222], [0.212, 0.222, 11.392]], "sites_fractional": [["Sc", 0.6619, 0.1556, 0.214], ["O", 0.5353, 0.1369, 0.7212], ["O", 0.3627, 0.8889, 0.5107], ["Sc", 0.0246, 0.6893, 0.7546], ["Sn", 0.0598, 0.8227, 0.4428], ["O", 0.1822, 0.2129, 0.5857], ["O", 0.9594, 0.6689, 0.4149], ["Sn", 0.6968, 0.3129, 0.4289], ["O", 0.7398, 0.091, 0.7895], ["O", 0.9874, 0.8302, 0.1009], ["O", 0.5799, 0.0414, 0.0869], ["O", 0.8466, 0.4396, 0.0467], ["O", 0.0242, 0.3545, 0.1486], ["O", 0.8154, 0.068, 0.2705], ["Sn", 0.861, 0.2033, 0.7067], ["Sc", 0.2868, 0.5988, 0.8319], ["Sn", 0.9549, 0.7106, 0.2375], ["O", 0.938, 0.8633, 0.3196], ["Sc", 0.3539, 0.1113, 0.722], ["Sc", 0.8241, 0.7764, 0.003], ["O", 0.6158, 0.5789, 0.2759], ["Sc", 0.2565, 0.3476, 0.7199], ["Sc", 0.9185, 0.9931, 0.1617], ["Sn", 0.582, 0.737, 0.9288], ["O", 0.756, 0.1882, 0.0477], ["O", 0.28, 0.4148, 0.5458], ["O", 0.8436, 0.3362, 0.8314], ["Sn", 0.9967, 0.4315, 0.7747], ["O", 0.6272, 0.4876, 0.028], ["O", 0.8144, 0.4488, 0.412], ["O", 0.3318, 0.6746, 0.6685], ["O", 0.226, 0.2896, 0.3238], ["Sc", 0.3618, 0.3293, 0.2012], ["Sc", 0.2377, 0.5745, 0.5504], ["O", 0.703, 0.3262, 0.2523], ["Sn", 0.5065, 0.0204, 0.4571], ["O", 0.9786, 0.3466, 0.6224], ["O", 0.3538, 0.5068, 0.1562], ["O", 0.9979, 0.1395, 0.7945], ["Sn", 0.5986, 0.9855, 0.7241], ["Sc", 0.1863, 0.9387, 0.1647], ["O", 0.4469, 0.3079, 0.0326], ["Sc", 0.7128, 0.0391, 0.9622], ["Sc", 0.2513, 0.6498, 0.1267], ["Sn", 0.5812, 0.3021, 0.6837], ["Sn", 0.4177, 0.1337, 0.071], ["O", 0.653, 0.7924, 0.0766], ["Sc", 0.1207, 0.3212, 0.4705], ["O", 0.4636, 0.6131, 0.8949], ["O", 0.5614, 0.3642, 0.5189], ["Sn", 0.4495, 0.5661, 0.2906], ["Sc", 0.5141, 0.8736, 0.1454], ["Sc", 0.0871, 0.8426, 0.9483], ["O", 0.7384, 0.2768, 0.6066], ["Sc", 0.3884, 0.2987, 0.4848], ["O", 0.4001, 0.0794, 0.9113], ["O", 0.1884, 0.765, 0.8205], ["O", 0.8325, 0.95, 0.0189], ["O", 0.5, 0.9202, 0.3197], ["O", 0.9683, 0.5618, 0.8837], ["O", 0.1884, 0.8255, 0.317], ["O", 0.47, 0.1892, 0.2244], ["O", 0.0041, 0.2237, 0.3727], ["O", 0.9917, 0.1472, 0.0714], ["O", 0.0789, 0.6124, 0.1828], ["O", 0.6112, 0.411, 0.8105], ["O", 0.4016, 0.1269, 0.522], ["O", 0.1568, 0.5112, 0.7263], ["O", 0.2357, 0.1984, 0.809], ["O", 0.129, 0.7453, 0.5839], ["Sn", 0.4846, 0.4452, 0.9335], ["O", 0.0475, 0.972, 0.5059], ["O", 0.099, 0.4955, 0.4613], ["Sn", 0.9035, 0.284, 0.0245], ["Sn", 0.2838, 0.8369, 0.6645], ["O", 0.1583, 0.9962, 0.979], ["O", 0.2161, 0.8033, 0.0574], ["O", 0.9099, 0.1082, 0.5772], ["O", 0.1948, 0.5719, 0.9866], ["O", 0.7317, 0.6634, 0.8921], ["O", 0.6325, 0.149, 0.3986], ["O", 0.417, 0.925, 0.7547], ["O", 0.922, 0.5662, 0.6667], ["O", 0.3519, 0.6337, 0.4183], ["O", 0.2398, 0.2005, 0.1008], ["O", 0.4066, 0.7275, 0.2121], ["Sc", 0.759, 0.4936, 0.9023], ["Sc", 0.3559, 0.8023, 0.3649], ["O", 0.6505, 0.8867, 0.8505], ["O", 0.0755, 0.0435, 0.2484], ["O", 0.0539, 0.3433, 0.919], ["O", 0.6161, 0.9482, 0.5614], ["Sc", 0.12, 0.1604, 0.9317], ["O", 0.3529, 0.9717, 0.1273], ["Sc", 0.0814, 0.0779, 0.6463], ["Sc", 0.3333, 0.9182, 0.9342], ["Sn", 0.9374, 0.5122, 0.5058], ["Sc", 0.0379, 0.5041, 0.0473], ["O", 0.4381, 0.3977, 0.3399], ["O", 0.3419, 0.4387, 0.8391], ["O", 0.9502, 0.7929, 0.8561], ["O", 0.8331, 0.6443, 0.1403], ["Sc", 0.7173, 0.4939, 0.1788], ["O", 0.2101, 0.9832, 0.7036], ["O", 0.407, 0.2895, 0.6746], ["Sn", 0.1011, 0.2177, 0.2171], ["Sc", 0.9296, 0.0664, 0.4106], ["O", 0.4484, 0.8206, 0.9868]]}, "run_times": ["r²SCAN and HSE06 on the channel's crystal in our DFT code (4 atoms): 11 s on 16 vCPUs (Intel Xeon).", "melt, quench and vibrations of the glass with PET-MAD, 6 runs (108 atoms): 2,103 to 2,204 s each on 4 vCPUs (AMD EPYC).", "r²SCAN relaxation of the glass in our DFT code, 6 runs (108 atoms): 97 to 537 s each on 16 vCPUs (AMD EPYC).", "levels of the glass in our DFT code, once with HSE06 and twice with dielectric-dependent PBE0, 6 runs (108 atoms): 332 to 601 s each on 16 vCPUs (AMD EPYC, Intel Xeon).", "melt and quench of the insulator on the channel with PET-MAD, 10 runs (285 atoms): 939 to 1,798 s each on 16 vCPUs (AMD EPYC, Intel Xeon).", "r²SCAN relaxation of the stack in our DFT code, 10 runs (375 atoms): 354 to 692 s each on 16 vCPUs (AMD EPYC, Intel Xeon)."]}